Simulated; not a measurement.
{"title": "Diffusion of Zr through OsAl, by Os vacancies", "series": ["Guests in OsAl, on the Os site", "Zr in intermetallic compounds, on a host atom's site"], "method": "Plane-wave PAW DFT in our DFT code, in a neutral periodic cell of the ideal crystal, of fixed size, at 0 K, with no zero-point energy or spin–orbit coupling. The learned potential PET-MAD-S 1.6 proposed starting structures, and gives none of the values. r²SCAN relaxed them with quicker settings: a 2×2×2 k-mesh, a smearing of 0.2 eV, coarser grids, larger cores for a host's late metals, and plane waves that fade out around 390 eV. r²SCAN's energies are single points at those structures, on a 5×5×5 mesh (interpolated from a coarser one) with that cutoff at 570 eV and a search for lower electronic and magnetic states, and are extrapolated from a smearing of 0.1 eV to none. PBEsol, RPBE and optB86b-vdW gave single points on the coarse mesh, with spin only where r²SCAN has moments and with those structures stretched to each one's own lattice, and take r²SCAN's correction for the mesh.", "search": "The potential found 9 forms and tried 54 paths between them. r²SCAN then made 7 relaxations, screened the saddles that could matter by single points, and made 4 climbing-image elastic bands, from bent starts. No saddle's vibrations were calculated. The search allows one vacancy, within 5.4 Å of the guest, and at most one host atom on a wrong site, so it leaves out clusters of vacancies. This is diffusion through the perfect lattice, while in a real film grain boundaries are often much faster.", "definitions": "The migration barrier is the highest saddle of the lowest path found on which the guest can travel without end, over the defect's lowest form. The pair has to travel as a whole, so the vacancy must also get round the guest, or leave it and come back. A binding energy is positive where the two attract. The activation energies are the highest saddle over the lone guest on its site, with and without the cost of making the vacancy, and hold at low temperature while few guests are paired. But where a vacancy costs less than the binding energy, most guests on these sites are paired in equilibrium, so the one with equilibrium vacancies counts from the pair, and equals the migration barrier. Clusters aren't allowed for. A guest that prefers another sort of site has to pay that difference too. A removed host atom goes to a reservoir at either of two limits. Each is where the host meets that pure element (hexagonal close-packed Os; face-centred cubic Al) or, if that comes first, where the other element's vacancies cost nothing. Each method has its own limits, which are named as in r²SCAN. These are outer bounds, which ignore antisites, the host's other compounds and any that the guest would form. A relaxation volume is by how much the defect would swell a free crystal, and directions are on the conventional cell's three axes.", "known_errors": "Against measurements, the main method's activation energies with equilibrium vacancies, taken at a pure element's chemical potential or midway between the two and not at these records' narrower limits, were 51% off on average (2.25 eV, and at worst 101% too high, for Mo in MoSi₂) for 10 cases in TiC, ZrC, NbC, NiAl, MoSi₂, TiSi₂, CoSi₂ and TiN, and 9 were too high. That misses our mark for the values. The other functionals erred alike. The cell's size and the search's limits explain a part. The rest, which wasn't tested, is probably that real samples are off stoichiometry, and diffuse by clusters of defects or along boundaries. So diffusion in a real film may be many decades faster. The barrier wasn't checked apart from the other terms. In tests, a final mesh 1.6 times as dense moved 9 barriers by 0.01 eV on average (0.4% of their size, and 0.03 eV at most), and 21 vacancies' formation energies by 0.03 eV on average (1.4% of their size, and 0.13 eV at most). Cells of twice the size moved 14 barriers by 0.09 eV on average (3.0% of their size, and 0.39 eV at most), and 12 vacancies' formation energies by 0.07 eV on average (2.3% of their size, and 0.29 eV at most). VASP in our DFT code's place moved 7 barriers by 0.01 eV on average (0.3% of their size, and 0.02 eV at most), and 4 vacancies' formation energies by 0.01 eV on average (0.3% of their size, and 0.02 eV at most). The search can miss a lower path or form. Of 53 routes that a test searched again, twice as hard and with other potentials, 4 ended with a saddle or a resting form over 0.1 eV lower, and 2 with one that much higher, by up to 23% of the barrier. Binding energies are less sure in proportion. The denser mesh moved 7 of them by 0.03 eV on average (9% of their size, and 0.06 eV at most), and the larger cells moved 10 by 0.04 eV (10%, and 0.14 eV at most).", "doubts": ["Some of these results are doubtful; see the notes after them."], "host": {"name": "OsAl", "structure": "CsCl type", "space_group": "Pm-3m (221)", "r²SCAN lattice constants, Å": [2.998, 2.998, 2.998], "r²SCAN bulk modulus, GPa": 253, "supercell": "108 sites, at least 12.72 Å from their images", "formation energy, eV per atom": {"r²SCAN": -0.44, "PBEsol": -0.35, "RPBE": -0.36, "optB86b-vdW": -0.37}, "r²SCAN mean Bader charges, e": {"Os": -2.29, "Al": 2.29}, "r²SCAN chemical potentials, in eV from the pure elements'": {"Os-rich": {"Os": 0.0, "Al": -0.89}, "Al-rich": {"Os": -0.89, "Al": 0.0}}}, "values": {"migration barrier, eV": {"r²SCAN": 3.29, "PBEsol": 3.41, "RPBE": 3.13, "optB86b-vdW": 3.19}, "vacancy's formation energy, eV": {"against pure Os": {"r²SCAN": 1.46, "PBEsol": 1.39, "RPBE": 1.25, "optB86b-vdW": 1.36}, "Os-rich": {"r²SCAN": 1.46, "PBEsol": 1.39, "RPBE": 1.25, "optB86b-vdW": 1.36}, "Al-rich": {"r²SCAN": 0.57, "PBEsol": 0.69, "optB86b-vdW": 0.63}}, "activation energy with equilibrium vacancies, eV": {"Os-rich": {"r²SCAN": 4.22, "PBEsol": 4.33, "RPBE": 3.93, "optB86b-vdW": 4.11}, "Al-rich": {"r²SCAN": 3.33, "PBEsol": 3.63, "RPBE": 3.21, "optB86b-vdW": 3.37}}, "r²SCAN binding energy of a pair 5.19 Å apart, partly with the quicker settings, eV": 0.03, "the path's highest hop that moves the guest": {"note": "Only converged hops that the travel needs count here, and not any that merely lead to its start, so the printed path can have a higher one.", "in which": "an atom of Al moves 2.6 Å and the guest moves 2.44 Å", "its top over the lowest pair, eV": {"r²SCAN": 1.74, "PBEsol": 1.67, "RPBE": 1.59, "optB86b-vdW": 1.62}}, "directions": "That barrier is for travel in all three dimensions."}, "rates": {"about": "Each is log₁₀ of a rate in s⁻¹, as ν exp(−E/kT) with that functional's energy. ν is 2.7 THz, the frequency in a sine-shaped well of the limiting hop's r²SCAN height, length and mass. That leaves out the entropy and the number of equivalent hops, which can add two or more decades, and an error of 0.1 eV is 0.75 decades at 400 °C.", "one pair's passages over the highest saddle": {"100 °C": {"r²SCAN": -32.0, "PBEsol": -33.6, "RPBE": -29.8, "optB86b-vdW": -30.6}, "400 °C": {"r²SCAN": -12.2, "PBEsol": -13.1, "RPBE": -11.0, "optB86b-vdW": -11.4}, "800 °C": {"r²SCAN": -3.0, "PBEsol": -3.6, "RPBE": -2.3, "optB86b-vdW": -2.5}}}, "the lowest form, in r²SCAN": {"form": "The guest is on a site of Al, 0.14 Å from its centre. Empty or shared site: Os (2.5 Å from the guest). An atom of Al (2.8 Å from the guest) stands on a site of Os.", "guest's nearest atoms' distances, Å": {"Os": [2.63, 2.67, 2.67, 2.7, 2.7, 2.75], "Al": [2.81, 2.94, 2.95, 2.98, 3.06, 3.11, 3.12]}, "guest's Bader charge, e": 1.57, "guest's Bader volume, Å³": 12.2, "guest's moment, μB": 0.0, "relaxation volume, Å³": 8.3, "atoms around the guest (x y z from it, Å)": "Os -1.46 -1.63 -1.47; Os -1.45 1.50 1.67; Os 1.66 1.50 -1.46; Os -1.46 -1.59 1.61; Os 1.61 -1.59 -1.46; Os 1.61 -1.55 1.61; Al 1.67 1.52 1.67; Al 0.09 -0.07 -2.94; Al -2.94 -0.07 0.09; Al 0.03 2.98 0.03; Al 0.09 -3.05 0.10; Al 0.03 -0.12 3.11; Al 3.11 -0.12 0.04"}, "the highest saddle, in r²SCAN": {"on a hop in which": "an atom of Os moves 3.05 Å", "that atom's nearest atoms' distances, Å": {"Al": [2.4, 2.4, 2.41, 2.41]}, "guest's nearest atoms' distances, Å": {"Al": [2.77, 2.77, 2.77, 2.77, 2.78, 2.78, 2.8, 2.8], "Os": [2.85, 2.87, 2.9, 2.95, 2.96, 3.35]}, "guest's Bader charge, e": 1.35, "guest's Bader volume, Å³": 13.3, "guest's moment, μB": 0.0, "relaxation volume, Å³": 12.6, "atoms around the guest (x y z from it, Å)": "Al 1.60 1.62 -1.58; Al 1.60 1.77 1.40; Al 1.60 -1.62 -1.58; Al 1.60 -1.78 1.40; Al -1.63 1.59 -1.60; Al -1.63 -1.59 -1.60; Al -1.60 1.63 1.62; Al -1.60 -1.63 1.62; Os -2.85 0.00 0.05; Os 0.01 0.00 -2.87; Os 2.90 0.00 0.01; Os -0.05 2.95 -0.02; Os -0.05 -2.96 -0.02; Os 1.46 0.00 3.01"}, "path": {"about": "Energies here are r²SCAN's with the quicker settings, over form A, which is the lowest with the final ones. These hops can be repeated without end, and each round advances the guest by 2.12 Å along [1 -1 0] on average.", "forms": {"A": {"energy, eV": 0.0, "form": "The guest is on a site of Al, 0.14 Å from its centre. Empty or shared site: Os (2.5 Å from the guest). An atom of Al (2.8 Å from the guest) stands on a site of Os."}, "B": {"energy, eV": -0.04, "form": "The guest is on a site of Al, 0.11 Å from its centre. Empty or shared site: Os (2.5 Å from the guest). An atom of Al (2.8 Å from the guest) stands on a site of Os."}, "C": {"energy, eV": 0.49, "form": "The guest is on a site of Os, 0.1 Å from its centre. Empty site: Os (3.1 Å from the guest)."}, "D": {"energy, eV": 0.46, "form": "The guest is on a site of Os, 0.02 Å from its centre. Empty site: Os (4.2 Å from the guest)."}}, "hops": [{"from": "B", "to": "C", "in which": "an atom of Al moves 2.91 Å and the guest moves 2.55 Å", "top, eV": 2.7}, {"from": "C", "to": "D", "in which": "an atom of Os moves 3.05 Å", "top, eV": 3.2}, {"from": "D", "to": "A", "in which": "an atom of Al moves 2.6 Å and the guest moves 2.44 Å", "top, eV": 1.77}, {"from": "A", "to": "A", "in which": "an atom of Al moves 2.6 Å and an atom of Al moves 2.6 Å", "top, eV": 1.78}, {"from": "A", "to": "D", "in which": "an atom of Al moves 2.6 Å and the guest moves 2.44 Å", "top, eV": 1.77}, {"from": "D", "to": "C", "in which": "an atom of Os moves 3.05 Å", "top, eV": 3.2}, {"from": "C", "to": "B", "in which": "an atom of Al moves 2.91 Å and the guest moves 2.55 Å", "top, eV": 2.7}]}, "notes_on_the_results": {"doubts": ["A host atom's hop limits the path, and atoms can take wrong sites well under its top. Cycles with two host atoms on wrong sites weren't tried, so the barrier is an upper bound.", "The host's atoms are arranged otherwise in the lowest pair than round the lone vacancy. The other methods take r²SCAN's choice for each, which may itself make their binding energies differ."]}, "run_times": ["r²SCAN relaxation of the perfect supercell, in our DFT code (108 atoms): 31 s on 16 vCPUs (AMD EPYC).", "r²SCAN single points at the full cutoff, on the fine mesh with a search for lower electronic states, and on the coarse mesh, in our DFT code, 7 runs (107 to 108 atoms): 37 to 85 s each on one H100.", "single points in PBEsol, RPBE, optB86b-vdW, in our DFT code, 4 runs (107 to 108 atoms): 13 to 29 s each on one H100.", "relaxations of a reference crystal or molecule in each functional, in our DFT code, 8 runs (1 to 2 atoms): 6 to 30 s each on 8 vCPUs (AMD EPYC, Intel Xeon).", "a search for forms and paths with the learned potential PET-MAD-S 1.6, which only proposes structures (107 atoms): 892 s on 8 vCPUs (AMD EPYC).", "a stretch of the search for the lowest path, which is many r²SCAN relaxations and elastic bands, in our DFT code (107 atoms): 76 s on one H100.", "a search for single sites' forms with the learned potential PET-MAD-S 1.6, which only proposes structures, 2 runs (107 to 108 atoms): 60 to 306 s each on 4 vCPUs (AMD EPYC, Intel Xeon).", "r²SCAN relaxations of one site, in our DFT code, 2 runs (107 to 108 atoms): 28 to 44 s each on 8 vCPUs (AMD EPYC, AMD EPYC 9755)."]}